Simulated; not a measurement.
{"formula": "ScPtZn", "space_group": "Cmcm", "property": "core-level binding energy in X-ray photoemission", "of": {"line": "Zn 2p3/2"}, "method": {"name": "HSE06 without the valence electrons' spin–orbit coupling, with a core electron lifted to the Fermi level on one atom in a supercell of 36 atoms, and the valence electrons relaxed (ΔSCF)", "program": "dft", "known_error": "In our tests without moments, this calculation in HSE06 put 15 measured lines of elements past Ti too low by 0.4 to 2.8 eV, so only differences between one element's crystals should be set against measurements."}, "notes": ["The energies are the calculation's own, with no measured line to set their scale. In the supercell, the DFT code's search for a lower state of the electrons was off. Satellites, vibrations and surfaces are left out."], "caution": "The crystal's structure or ground state is in some doubt; see the notes after the results.", "structure": {"cell": {"a": 4.232, "b": 9.251, "c": 5.241}, "sites": [["Sc", "4c", 0, 0.29, 0.25], ["Pt", "4c", 0, 0.599, 0.25], ["Zn", "4a", 0, 0, 0]], "relaxed_in": "r²SCAN", "starting_structure": "a calculated one from the Materials Project"}, "values": {"binding_energy_from_the_fermi_level_eV": 1018.61, "counted_from": "the Fermi level"}, "ground_state": {"method": "r²SCAN", "program": "dft", "energy_above_hull_meV_per_atom": 0, "magnetic_order": "none"}, "notes_on_the_results": {"notes": ["The same calculation in plain r²SCAN gives 1023.99 eV. Part of that difference is the core's own, and alike in all of the element's crystals.", "The remaining notes are on the crystal's structure and ground state.", "Learned potentials relaxed some other structures of this formula and put them higher, and DFT didn't calculate them, so one may still be lower."]}, "run_times": {"this_property": ["HSE06 single point (6 atoms, 240 k-points): 94 s on 16 vCPUs (AMD EPYC).", "HSE06 ΔSCF core-level binding energy from a ground state and a spin-polarised core-hole run (36 atoms, 45 k-points): 16 min on 32 vCPUs (AMD EPYC).", "r²SCAN single point (6 atoms, 270 k-points): 13 s on 4 vCPUs (AMD EPYC).", "r²SCAN ΔSCF core-level binding energy from a ground state and a spin-polarised core-hole run (36 atoms, 45 k-points): 93 s on 16 vCPUs (AMD EPYC).", "Together these used 9.5 vCPU-hours."]}}